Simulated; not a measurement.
{"formula": "Ta6FeIn", "space_group": "Pm-3", "property": "relaxed structure and formation energy", "method": {"name": "r²SCAN", "program": "dft", "known_error": "On magnetic metals in our tests, it missed measured formation enthalpies by 0.08 eV per atom and volumes by 2% on average. Its competing phases and elements may have used any of our builds. Put on one zero, their energies agreed within 0.13 meV per atom in nine of ten, but about one magnetic run in fifty ended in another state."}, "notes": ["A learned potential took the relaxation's first steps, and DFT finished it. No distortion of lower symmetry was looked for, except any that an order of spins or orbitals brings, so the crystal may be unstable against one.", "The values with spin–orbit coupling rest on a further run, with no atom moved and the spins started along c. All the others leave it out.", "The hull is built from a list of measured and predicted phases of these elements, in the same method. Most of those were relaxed by a learned potential and then loosely by DFT, which in a few left the potential's cell as it was.", "In our tests the cohesive energies of 22 transition metals missed by 0.4 eV per atom on average, and a compound carries its elements' errors in proportion.", "The states at the Fermi level are averaged over about 0.1 eV.", "Our list of phases has no other structure of this formula, so none was compared.", "r²SCAN puts the magnetic metals Cr, Fe and Co too low in energy beside many of their compounds, so one that has been made can seem unstable, most of all where that element is among its competing phases. In our tests, the formation energies of CoSb, Co₂P, Zr₂Co, HfCo₂, FeGe, FeSi and Cr₃Si lay about 0.1 to 0.2 eV per atom above measured ones, but those of Pt's alloys with Cr or Fe (CrPt₃, FePt, FePt₃ and Fe₃Pt) lay about as far below.", "r²SCAN can give a metal moments that are too large, or that the real one lacks, and can choose the wrong order."], "values": {"formation_energy_eV_per_atom": 0.066, "energy_above_hull_meV_per_atom": 96, "cohesive_energy_eV_per_atom": 6.78, "band_gap_eV": 0.0, "states_at_fermi_level_per_eV_per_atom": 0.86, "unenhanced_sommerfeld_coefficient_mJ_per_K2_per_mol_of_atoms": 2.04, "density_g_per_cm3": 14.84, "volume_Å3_per_atom": 17.57, "magnetic_order": "antiferromagnetic", "kind_of_order_is_decided_in_this_method": true, "net_moment_μB_per_formula_unit": 0.0, "formation_energy_with_spin_orbit_eV_per_atom": 0.064, "band_gap_with_spin_orbit_eV": 0.0, "states_at_fermi_level_with_spin_orbit_per_eV_per_atom": 0.89, "dimensions_of_bonding": 3, "is_polar": false, "nearest_neighbours_Å": {"Ta–Ta": 2.53, "Ta–Fe": 2.89, "Ta–In": 2.92}, "neighbours": {"Ta": "10 Ta (1 at 2.53, 1 at 2.67 and 8 at 3.18 Å), 2 Fe at 2.89 Å and 2 In at 2.92 Å", "Fe": "12 Ta at 2.89 Å [distorted icosahedron]", "In": "12 Ta at 2.92 Å [icosahedron]"}, "lowest_mixture_of_other_formulas": [{"formula": "Ta", "space_group": "P-42_1m", "share_of_atoms": 0.604, "formation_energy_eV_per_atom": -0.01, "lies_below_the_elements_reference": true, "structure_is_from": "the Materials Project"}, {"formula": "Ta7Fe6", "space_group": "R-3m", "share_of_atoms": 0.271, "formation_energy_eV_per_atom": -0.089, "structure_is_from": "the Materials Project"}, {"formula": "In", "share_of_atoms": 0.125}], "energy_above_that_mixture_meV_per_atom": 96}, "structure": {"cell": {"a": 5.199}, "sites": [["Ta", "6f", 0.2434, 0, 0.5], ["Fe", "1a", 0, 0, 0], ["In", "1b", 0.5, 0.5, 0.5]], "relaxed_in": "r²SCAN", "before_relaxation": {"source": "a guess, made by putting other elements into a structure that a learned potential had relaxed, and scaling its cell", "space_group": "Pm-3", "cell": {"a": 5.195}, "sites": [["Ta", "6f", 0.2465, 0, 0.5], ["Fe", "1a", 0, 0, 0], ["In", "1b", 0.5, 0.5, 0.5]]}}, "notes_on_the_results": {"notes": ["The formation energy is relative to bcc Ta, ferromagnetic bcc Fe and tetragonal In."]}, "run_times": {"relaxation_and_ground_state": ["The learned potential PET-OMat, first guess at the structure, which DFT may not use (8 atoms): 7 s on 4 vCPUs (AMD EPYC).", "r²SCAN single point, 9 runs: from 7 s (8 atoms, 250 k-points, light settings) to 21 s (8 atoms, 686 k-points, spin-polarised) on 4 vCPUs (AMD EPYC), summing to 1.9 min.", "r²SCAN single point, 4 runs (16 atoms, spin-polarised): from 9 s to 15 s (both of those: 128 k-points, light settings) on 16 vCPUs (AMD EPYC), summing to 49 s.", "r²SCAN relaxation, 2 runs (spin-polarised, 4 steps): 8 s (8 atoms, 250 k-points) and 12 s (16 atoms, 5×5×5 k-mesh) on 16 vCPUs (AMD EPYC).", "r²SCAN single point with band energies (16 atoms, 7×7×7 k-mesh, bands at 54 k-points, spin-polarised): 21 s on 16 vCPUs (AMD EPYC).", "r²SCAN single point with density of states (16 atoms, 4×4×4 k-mesh, 8×8×8 k-mesh for the density of states, spin-polarised): 15 s on 16 vCPUs (AMD EPYC).", "r²SCAN+SOC single point with density of states (16 atoms, 4×4×4 k-mesh, 8×8×8 k-mesh for the density of states): 68 s on 16 vCPUs (AMD EPYC).", "Together these used 54 vCPU-minutes."]}}